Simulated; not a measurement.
{"formula": "NaSmP2S6", "space_group": "P2_1/c", "property": "relaxed structure and ground state", "method": {"name": "r²SCAN", "program": "VASP 6.6.1", "in_general": "The crystal is relaxed with density functional theory in VASP, a plane-wave PAW code, using r²SCAN, a meta-GGA functional, with spin. DFT starts from a learned potential's guess (PET-MAD or PET-OMat) where that lies near the starting structure, and from the starting structure too where the guess goes far. A few collinear magnetic orders are tried wherever a moment survives, and the relaxation keeps the starting symmetry unless such an order lowers it. All this is at 0 K, for perfectly ordered crystals, without zero-point energy, spin–orbit coupling, a Hubbard U or long-range dispersion forces. VASP gives the energies, forces and stresses, and our own optimiser moves the atoms and the cell, with the stress corrected for the finite cutoff.", "caveats": ["Sm's empty 4f level may really lie below the conduction band, and narrow the gap.", "Holding 4f in the core leaves false steps in formation energy. Beyond La's own error against measurement, our sesquioxides in plain r²SCAN are bound too weakly by 0.4 eV for each Pr, 0.2 for Nd and 0.1 for Sm, Gd or Lu, and too strongly by 0.1 for Tb to Er and 0.25 for Tm.", "The steps are smaller in halides and alloys. The energy above competing phases mostly cancels these steps. A frozen 4f shell overstates the lanthanides' contraction. In our r²SCAN tests against measured cells, insulators' volumes were typically 2% too large with Pr or Nd and 1 to 2% too small with Dy to Tm, against 0.5% too large with Y, La or Lu.", "Our PAW files hold the 4f electrons of Sm in the core, as those of a trivalent ion, so its 4f moments and levels are left out unless a method treats that shell by name."]}, "notes": ["Sm is calculated as trivalent, with its 4f electrons held in the core, so their moment and levels are left out."], "values": {"volume_Å3_per_atom": 22.28, "density_g_per_cm3": 3.19, "band_gap_eV": 3.16, "least_direct_gap_eV": 3.24, "magnetic_order_without_4f_moments": "none"}, "structure": {"cell": {"a": 11.732, "b": 7.359, "c": 11.121, "beta": 111.87}, "sites": [["Na", "4e", 0.1445, 0.112, 0.3747], ["Sm", "4e", 0.3468, 0.6107, 0.5888], ["P", "4e", 0.1924, 0.6148, 0.2439], ["P", "4e", 0.3241, 0.1028, 0.7474], ["S", "4e", 0.0872, 0.5055, 0.33], ["S", "4e", 0.1211, 0.6988, 0.0588], ["S", "4e", 0.2186, 0.2045, 0.1295], ["S", "4e", 0.3047, 0.6865, 0.8512], ["S", "4e", 0.4063, 0.1865, 0.934], ["S", "4e", 0.4491, 0.5207, 0.1865]], "relaxed_in": "r²SCAN", "starting_structure": "a measured one from the Crystallography Open Database", "before_relaxation": {"space_group": "P2_1/c", "cell": {"a": 11.579, "b": 7.299, "c": 11.072, "beta": 111.3}, "sites": [["Na", "4e", 0.1397, 0.109, 0.3791], ["Sm", "4e", 0.3461, 0.6099, 0.5906], ["P", "4e", 0.1927, 0.6145, 0.2493], ["P", "4e", 0.3232, 0.1036, 0.7495], ["S", "4e", 0.0879, 0.5068, 0.3385], ["S", "4e", 0.1191, 0.7004, 0.0651], ["S", "4e", 0.216, 0.2029, 0.1333], ["S", "4e", 0.307, 0.6853, 0.8547], ["S", "4e", 0.407, 0.1877, 0.9356], ["S", "4e", 0.4491, 0.5197, 0.1857]]}}, "measured": ["Measured at an unlisted temperature: a = 11.579 Å, b = 7.299 Å, c = 11.072 Å and β = 111.30° (Goh et al., Journal of Solid State Chemistry 160, 195, 2001; COD 1526110). The relaxed volume is 2.2% larger. In the measured cell, the relaxed fractional coordinates put every atom within 0.10 Å of its measured place."], "notes_on_the_results": {"notes": ["Relaxed NaSmP₂S₆: space group P2_1/c, 40 atoms in the primitive cell, 22.28 Å³ per atom, 3.19 g/cm³", "Neighbours: Na has 8 S at 2.93 to 3.52 Å [1 more S at 4.06 Å]. Sm has 9 S at 2.89 to 3.41 Å. P1 and P2 have 3 S at 1.99 to 2.04 Å and 1 P at 2.22 Å. S1 has 1 P at 1.99 Å, 2 Na at 2.93 and 2.97 Å and 1 Sm at 3.41 Å. S2 and S3 have 1 P at 2.01 Å, 1 Sm at 2.89 to 2.90 Å and 2 Na at 2.96 to 3.52 Å. S4 and S5 have 1 P at 2.03 Å, 2 Sm at 2.91 to 3.18 Å and 1 Na at 2.97 to 3.25 Å. S6 has 1 P at 2.04 Å and 2 Sm at 2.91 and 3.00 Å. The shortest Sm–P distance is 3.56 Å and Na–P 3.62 Å.", "Formation energy: −1.099 eV per atom, from bcc Na (space group Im-3m), rhombohedral Sm (space group R-3m), black P (space group Cmce; measured enthalpies usually start from red P or else from white P, which lies higher) and orthorhombic S₈ (space group Fddd).", "Holding 4f in the core leaves false steps in formation energy. Beyond La's own error against measurement, our sesquioxides in plain r²SCAN are bound too weakly by 0.4 eV for each Pr, 0.2 for Nd and 0.1 for Sm, Gd or Lu, and too strongly by 0.1 for Tb to Er and 0.25 for Tm. The steps are smaller in halides and alloys. The energy above competing phases mostly cancels these steps. A frozen 4f shell overstates the lanthanides' contraction. In our r²SCAN tests against measured cells, insulators' volumes were typically 2% too large with Pr or Nd and 1 to 2% too small with Dy to Tm, against 0.5% too large with Y, La or Lu. Sm's empty 4f level may really lie below the conduction band, and narrow the gap.", "Magnetism: no moments survive from a start with parallel spins. Sm's 4f moment is left out, since its 4f electrons are held in the core.", "Band gap (r²SCAN): 3.16 eV, indirect, from a point near k = (0.3, 0.3, −0.36) to a point near k = (0.04, 0, −0.4). The least direct gap is 3.24 eV, at Γ. Here k is in the reciprocal axes of the conventional cell."]}, "run_times": {"this_calculation": ["The learned potential PET-OMat, first guess at the structure, which DFT may not use (40 atoms): 16 s on 4 vCPUs (AMD EPYC).", "VASP, r²SCAN single point, 2 runs (40 atoms): 5.8 min (9 k-points, spin-polarised, light settings) and 6.6 min (24 k-points) on 16 vCPUs.", "The learned potential PET-OMat, finite-difference Hessian to precondition DFT's relaxation (40 atoms): 16 s on 4 vCPUs (AMD EPYC).", "VASP, r²SCAN relaxation (40 atoms, 9 k-points, 4 steps): 12 min on 16 vCPUs (Intel Xeon).", "VASP, r²SCAN single point with band energies (40 atoms, 12 k-points, bands at 102 k-points): 34 min on 16 vCPUs (Intel Xeon).", "Together these used 16 vCPU-hours."]}}